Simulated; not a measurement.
{"formula": "EuThF6", "space_group": "Cmme", "property": "Bader charges", "method": {"name": "r²SCAN, with Bader's analysis of the density", "program": "our DFT code", "known_error": "In our tests on over 100 crystals, our DFT code's and VASP's mean charges of an element differed by 0.01 e in the median, and by about 0.3 e at most, in perchlorates, where our DFT code's match a calculation with all the electrons."}, "notes": ["A Bader charge is not an oxidation state: in a salt it's usually smaller, and in an alloy it also counts how the atoms share the space.", "Our own script averages the atoms' charges, and gives any maximum of the density on a bond between two like atoms of a non-metal or metalloid to those atoms.", "The values leave out spin–orbit coupling.", "The remaining notes are on the crystal's structure and ground state.", "r²SCAN can make the volume of a compound of divalent Eu 5% too small.", "r²SCAN puts europium's filled 4f states too high, so the real gap may be much wider than r²SCAN's.", "With spin–orbit coupling a gap in r²SCAN is usually too narrow, so it needn't be nearer the real one than the gap without.", "r²SCAN can choose the wrong magnetic order, or give one to a crystal that really has none."], "caution": "The crystal's structure or ground state is in some doubt; see the notes after the results.", "structure": {"cell": {"a": 8.152, "b": 11.442, "c": 5.601}, "sites": [["Eu", "4g", 0, 0.25, 0.4689], ["Th", "4a", 0.25, 0, 0], ["F", "8m", 0, 0.0867, 0.1591], ["F", "16o", 0.1823, 0.1326, 0.7205]], "relaxed_in": "r²SCAN", "starting_structure": "a calculated one, made by putting other elements into a structure from the Materials Project or the Crystallography Open Database and relaxing it with the learned potential PET-OMat"}, "values": {"mean_charges_e": {"Eu": 1.75, "Th": 3.03, "F": -0.8}, "mean_basin_volumes_Å3": {"Eu": 19.4, "Th": 16.7, "F": 15.5}}, "ground_state": {"method": "r²SCAN", "program": "our DFT code", "energy_above_hull_meV_per_atom": 13, "magnetic_order": "ferromagnetic", "kind_of_order_is_decided_in_this_method": false}, "notes_on_the_results": {"notes": ["The remaining notes are on the crystal's structure and ground state.", "The magnetic order is undecided, since the lowest states are too close to rank with confidence."]}, "run_times": {"this_property": ["Our DFT code, r²SCAN single point with Bader charges (16 atoms, 160 k-points, spin-polarised): 53 s on 16 vCPUs (Intel Xeon)."]}}